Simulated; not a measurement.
{"formula": "CaIr2Ga5", "space_group": "Immm", "property": "Bader charges", "method": {"name": "r²SCAN, with Bader's analysis of the density", "program": "our DFT code", "known_error": "In our tests on over 100 crystals, our DFT code's and VASP's mean charges of an element differed by 0.01 e in the median, and by about 0.3 e at most, in perchlorates, where our DFT code's match a calculation with all the electrons."}, "notes": ["A Bader charge is not an oxidation state: in a salt it's usually smaller, and in an alloy it also counts how the atoms share the space.", "Our own script averages the atoms' charges, and gives any maximum of the density on a bond between two like atoms of a non-metal or metalloid to those atoms.", "Electrons between the atoms, as in an electride, count as an atom's unless the density has a maximum there.", "The values leave out spin–orbit coupling."], "structure": {"cell": {"a": 3.851, "b": 7.311, "c": 10.182}, "sites": [["Ca", "2a", 0, 0, 0], ["Ir", "4j", 0.5, 0, 0.2641], ["Ga", "2d", 0.5, 0, 0.5], ["Ga", "8l", 0, 0.202, 0.3529]], "relaxed_in": "r²SCAN", "starting_structure": "a calculated one from the Alexandria database"}, "values": {"mean_charges_e": {"Ca": 1.43, "Ir": -1.47, "Ga": 0.3}, "mean_basin_volumes_Å3": {"Ca": 14.3, "Ir": 24.4, "Ga": 16.0}}, "ground_state": {"method": "r²SCAN", "program": "our DFT code", "energy_above_hull_meV_per_atom": 80, "magnetic_order": "none"}, "run_times": {"this_property": ["Our DFT code, r²SCAN single point with Bader charges (8 atoms, 640 k-points): 31 s on 4 vCPUs (AMD EPYC)."]}}